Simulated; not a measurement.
{"formula": "MnPdVSe4", "space_group": "Cm", "property": "band gap", "method": {"name": "HSE06, without phonons or spin–orbit coupling", "program": "dft", "known_error": "In our tests HSE06 left no gap in two magnets that are measured to have one of about 1 eV or more."}, "notes": ["The calculation keeps the crystal's symmetry, so it could miss a gap that needs orbitals or charges to order, or atoms to pair.", "The remaining notes are on the crystal's structure and ground state.", "Without a U, r²SCAN can turn an insulating sulfide or selenide with moments into a metal, as r²SCAN did GaV₄S₈ in our tests, though most such metals had no gap in HSE06 either.", "r²SCAN can give a metal moments that are too large, or that the real one lacks, and can choose the wrong order."], "caution": "The crystal's structure or ground state is in some doubt; see the notes after the results.", "values": {"band_gap_eV": 0.0}, "structure": {"cell": {"a": 13.267, "b": 3.758, "c": 6.376, "beta": 116.51}, "sites": [["Mn", "2a", 0, 0, 0], ["Pd", "2a", 0.2583, 0, 0.2741], ["V", "2a", 0.7353, 0, 0.7084], ["Se", "2a", 0.1218, 0, 0.4573], ["Se", "2a", 0.3612, 0, 0.0168], ["Se", "2a", 0.6327, 0, 0.971], ["Se", "2a", 0.8763, 0, 0.5475]], "relaxed_in": "r²SCAN", "starting_structure": "a calculated one from the Open Quantum Materials Database"}, "ground_state": {"method": "r²SCAN", "program": "dft", "energy_above_hull_meV_per_atom": 75, "band_gap_eV": 0.0, "magnetic_order": "antiferromagnetic", "kind_of_order_is_decided_in_this_method": false}, "notes_on_the_results": {"notes": ["The remaining notes are on the crystal's structure and ground state.", "The magnetic order is undecided, since the lowest states are too close to rank with confidence."]}, "run_times": {"this_property": ["HSE06 single point with band energies, 2 runs (14 atoms, 54 k-points, bands at 11 k-points, spin-polarised): 2.2 to 2.9 min each on 16 vCPUs (AMD EPYC).", "PBEsol+U single point, 2 runs (14 atoms, 15 k-points, spin-polarised): 8 to 11 s each on 4 vCPUs (AMD EPYC).", "PBEsol+U search for the lowest filling of the orbitals (14 atoms, 15 k-points, spin-polarised, light settings): 38 s on 4 vCPUs (AMD EPYC).", "Together these used 85 vCPU-minutes."]}}